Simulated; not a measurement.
{"formula": "Zr5Te6", "space_group": "P-3m1", "property": "vacancy", "of": {"defect": "Zr vacancy", "site": ["Zr", "6g", 0.2976, 0, 0], "charge": 0}, "method": {"name": "r²SCAN+rVV10 supercell, relaxed in a fixed cell", "program": "dft", "known_error": "In 25 pure metals the vacancy's energy was 0.3 eV from the measured one on average and up to 1.1 eV off; no alloy or metallic compound was checked, and of magnetic compounds only two oxides, whose O vacancies were 0.3 and 0.9 eV too high."}, "notes": ["It is in a supercell of 66 atoms that repeats every 11.8 Å.", "In the compound the chemical potential of Zr is at most its element's, and wherever it is lower, the vacancy costs less by as much.", "An element's sites are numbered in the order in which the structure lists them.", "The values leave out spin–orbit coupling."], "values": {"formation_energy_with_its_atom_put_in_its_element_eV": 1.18, "the_same_with_no_atom_moved_eV": 1.63, "element_as": "ω-Zr (space group P6/mmm, lower in r²SCAN+rVV10 than its usual form)", "change_of_net_moment_muB": 0.0}, "structure": {"cell": {"a": 11.762, "c": 7.112}, "sites": [["Zr", "1a", 0, 0, 0], ["Zr", "2d", "1/3", "2/3", 0.4886], ["Zr", "6g", 0.2976, 0, 0], ["Zr", "6h", 0.3634, 0, 0.5], ["Te", "6i", 0.1068, 0.8932, 0.2898], ["Te", "6i", 0.2245, 0.7755, 0.7545], ["Te", "6i", 0.4411, 0.5589, 0.2083]], "relaxed_in": "r²SCAN+rVV10", "starting_structure": "a calculated one from the Materials Project"}, "ground_state": {"method": "r²SCAN+rVV10", "program": "dft", "energy_above_hull_meV_per_atom": 21, "magnetic_order": "none"}, "notes_on_the_results": {"notes": ["Of the sites that DFT relaxed, the cheapest is Zr3.", "Relaxing moves the nearest atoms: 6 Te by between 0.31 Å inwards and 0.02 Å outwards.", "A learned potential (PET-OMat) gave DFT its first guesses, and found no other low minimum by pushing the atoms around this vacancy. From the undistorted crystal, DFT reached the same energy. Also relaxed: Zr2, 0.01 eV higher (its largest move is Zr's 0.21 Å); Zr4, 0.09 eV higher (its largest move is Te's 0.21 Å). A further site was relaxed only with that potential, which puts Zr1 higher, though it can misrank them."]}, "run_times": {"this_property": ["The learned potential PET-OMat, relaxations of a supercell with a vacancy (65 atoms, 4 defect positions): 52 s on 16 vCPUs (AMD EPYC).", "r²SCAN+rVV10 relaxation in a fixed cell, 5 runs (18 k-points): from 6.0 min (65 atoms, 4 steps) to 25 min (65 atoms, 10 steps) on 16 vCPUs, summing to 80 min.", "r²SCAN+rVV10 single point, 16 runs: from 20 s (33 atoms, 36 k-points) to 29 min (65 atoms, 100 k-points) on 16 vCPUs, summing to 2.3 h.", "Together these used 59 vCPU-hours.", "Its runs, timed or not, include those on the perfect crystal, but not any shared ones behind its element's energy."]}}